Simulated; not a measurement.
{"formula": "Rb3Zn2VF9", "space_group": "P-3m1", "property": "refractive index and optical absorption", "method": {"name": "r²SCAN+U by independent particles, moved to HSE06's gap, without excitons, local fields, phonons or spin–orbit coupling", "program": "dft", "known_error": "We have no test on magnets, and in our tests on 54 other crystals with direct gaps over 1.2 eV, it missed the refractive index measured below the gap by 3% on average."}, "notes": ["In a magnet one shift for all transitions is crude, and those within an ion's own shell, which colour many such crystals, are missing.", "The onsets share the error of HSE06's gap. In our tests on 44 magnetic insulators of 3d metals, HSE06 missed the measured gap, mostly an edge of absorption, by 0.7 eV on average, and was usually too wide.", "The remaining notes are on the crystal's structure and ground state.", "In our tests on five chlorides and bromides, the gap in r²SCAN with a U was up to 1.5 eV too narrow. We have tested no fluoride, whose gap may be several eV too narrow.", "r²SCAN+U can choose the wrong magnetic order, or give one to a crystal that really has none."], "caution": "The crystal's structure or ground state is in some doubt; see the notes after the results.", "values": {"refractive_index_at_long_wavelengths": 1.53, "electronic_permittivity": 2.34, "refractive_index_at_589_nm": 1.54, "birefringence_at_long_wavelengths": 0.0, "birefringence_at_589_nm": 0.0, "abbe_number": 84, "onset_of_direct_absorption_at_1_per_μm_eV": 6.96, "onset_above_band_gap_eV": 3.95, "onset_of_direct_absorption_at_10_per_μm_eV": 8.12, "direct_absorption_at_589_nm_per_μm": 0, "efficiency_of_an_ideal_solar_cell_0.5_μm_thick_by_direct_absorption_percent": 0.0}, "structure": {"cell": {"a": 5.844, "c": 7.159}, "sites": [["Rb", "1a", 0, 0, 0], ["Rb", "2d", "1/3", "2/3", 0.3329], ["Zn", "2d", "1/3", "2/3", 0.836], ["V", "1b", 0, 0, 0.5], ["F", "3e", 0.5, 0, 0], ["F", "6i", 0.1691, 0.8309, 0.67]], "relaxed_in": "r²SCAN+U (U = 1 eV on V)", "starting_structure": "a calculated one from the Alexandria database"}, "ground_state": {"method": "r²SCAN+U", "program": "dft", "energy_above_hull_meV_per_atom": 1, "magnetic_order": "ferromagnetic", "kind_of_order_is_decided_in_this_method": false}, "notes_on_the_results": {"notes": ["Every transition is moved up by 1.03 eV, which makes the least direct gap 3.07 eV, as in HSE06. The band gap in HSE06 is 3.01 eV, and without phonons nothing is absorbed between the two.", "The transition across r²SCAN+U's least direct gap, at Γ, is forbidden or nearly so: its Kane energy 2|p|²/m is under 0.01 eV. No transition at that point up to 3.0 eV higher has a mean Kane energy of 1 eV.", "Direct absorption that is under 1 per μm, but can still matter in a thick piece, begins at the least direct gap of 3.07 eV.", "The polarisations' onsets lie close together: their spread, from where one reaches 1 per μm to where all do, is 0.02 eV.", "Sunlight (AM1.5G) offers 1.8 mA/cm² above the band gap of 3.01 eV, of which a film 500 nm thick on a mirror, with no reflection at its front, absorbs 0.0 by direct transitions. With only the radiative loss of a perfect absorber with that gap, a film's efficiency would be 0.0%.", "The remaining notes are on the crystal's structure and ground state.", "The magnetic order is undecided, since the lowest states are too close to rank with confidence.", "The gap depends on the order: in r²SCAN+U and on the same k-points, another state, with opposed spins and no net moment, has a gap that is 0.07 eV wider."]}, "run_times": {"this_property": ["HSE06 single point with band energies (15 atoms, 36 k-points, bands at 3 k-points, spin-polarised): 40 s on 16 vCPUs (Intel Xeon).", "r²SCAN+U single point with independent-particle optics (15 atoms, 288 k-points, 116 bands, k·p interpolation between the k-points, spin-polarised): 74 s on 16 vCPUs (Intel Xeon).", "r²SCAN+U single point with independent-particle optics (15 atoms, 288 k-points, 1 k-point for the optics, 27 empty bands, spin-polarised): 31 s on 16 vCPUs (Intel Xeon).", "Together these used 39 vCPU-minutes."]}}